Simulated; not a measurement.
{"formula": "InAlSb2", "space_group": "I-42d", "property": "quasiparticle band gap", "method": {"name": "G₀W₀ from r²SCAN, without phonons or spin–orbit coupling, but for the values that name the coupling", "program": "dft", "known_error": "In our tests on 16 semiconductors with heavy atoms, none an oxide, G₀W₀ from r²SCAN missed the measured band gap by 0.2 eV on average without spin–orbit coupling, and by 0.13 with it."}, "notes": ["For the gap with spin–orbit coupling, each band edge is moved as the coupling moves it in r²SCAN.", "The DFT code gives the quasiparticle levels, and our own scripts extrapolate them in plane waves and k-points and interpolate them onto a denser mesh of k-points."], "structure": {"cell": {"a": 6.335, "c": 12.634}, "sites": [["In", "4a", 0, 0, 0], ["Al", "4b", 0, 0, 0.5], ["Sb", "8d", 0.271, 0.25, 0.125]], "relaxed_in": "r²SCAN+rVV10", "starting_structure": "a calculated one from the Alexandria database"}, "values": {"band_gap_eV": 1.41, "gap_type": "direct", "valence_top_at": "Γ", "conduction_bottom_at": "Γ", "least_direct_gap_eV": 1.41, "numerical_error_eV": 0.06, "quasiparticle_weight_at_valence_top": 0.77, "quasiparticle_weight_at_conduction_bottom": 0.78, "gap_between_the_same_states_in_r²SCAN_eV": 1.11, "gap_between_the_same_states_with_bare_exchange_eV": 5.7, "band_gap_with_spin_orbit_eV": 1.2, "least_direct_gap_with_spin_orbit_eV": 1.2}, "ground_state": {"method": "r²SCAN+rVV10", "program": "dft", "energy_above_hull_meV_per_atom": 0, "band_gap_eV": 1.09, "band_gap_with_spin_orbit_eV": 0.89, "magnetic_order": "none"}, "notes_on_the_results": {"notes": ["G₀W₀ starts from r²SCAN without rVV10, whose gap on this structure is 1.11 eV.", "On 75 k-points, with the screening and the empty bands cut off at 100 eV, G₀W₀'s gap is an unconverged 1.50 eV. Extrapolating the mesh, from 32 and 75 points, changes that by +0.02 eV. Extrapolating the basis, by runs with harder PAW files and cutoffs of up to 260 eV on a coarser mesh, and by a remainder that is fitted to higher cutoffs in small cells, changes it by −0.12 eV. The numerical error is about ±0.06 eV, mostly from the basis."]}, "run_times": {"this_property": ["G₀W₀@r²SCAN quasiparticle energies with their ground state, 4 runs (8 atoms): from 14 s (4 k-points, 622 bands, 100 eV screening cutoff) to 68 s (32 k-points, 622 bands, 100 eV screening cutoff) on 4 vCPUs, summing to 3.0 min.", "G₀W₀@r²SCAN quasiparticle energies with their ground state, 2 runs (8 atoms): 49 s (75 k-points, 622 bands, 100 eV screening cutoff) and 1.7 min (4 k-points, 2,487 bands, 260 eV screening cutoff) on 16 vCPUs (AMD EPYC).", "r²SCAN+rVV10 single point with band energies (8 atoms, 36 k-points, bands at 10 k-points): 9 s on 4 vCPUs (AMD EPYC).", "r²SCAN single point, 2 runs (8 atoms): 6 s (36 k-points) and 11 s (147 k-points) on 4 vCPUs (AMD EPYC).", "r²SCAN single point with band energies, 2 runs (8 atoms, 36 k-points): 6 s (bands at 7 k-points) and 11 s (bands at 39 k-points) on 4 vCPUs (AMD EPYC).", "r²SCAN+SOC single point with band energies (8 atoms, 36 k-points, with a search for the band edges over many further k-points): 11 s on 16 vCPUs (AMD EPYC).", "Together these used 58 vCPU-minutes."]}}